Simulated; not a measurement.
{"formula": "NaTl", "space_group": "Cmcm", "property": "orbital make-up of the electronic states", "method": {"name": "r²SCAN, with Löwdin's projections of the states", "program": "our DFT code", "known_error": "In our tests on 61 crystals, our DFT code and VASP agreed within 0.05 eV on a centre and 1 point on a share nine times in ten, but another choice of orbitals often changes a share by 10 to 60% of itself, and typically moves a centre by 0.1 eV, or by 0.3 for an early metal's d and 0.7 for a metal's p."}, "notes": ["Our DFT code projects the states on free atoms' orbitals, made orthogonal by Löwdin's method, and our own script averages over energy, so counts and shares are approximate.", "A shell's centre is the mean energy of the middle 80% of its filled states, over all its element's atoms, and its marks are the means around their 10% and 90% points. Its count includes its share of the bonds, so a formally empty shell has one too.", "Energies are from the Fermi level, and states are counted down to −17 eV. A shell may have gaps between its marks, so its centre is a mean and needn't be a level. Weight in a distant band can pull a mark far out, and the centre too.", "Densities of states are of both spins, and are converged to about 5%, except beside narrow peaks and in dips. Those at the Fermi level are averaged over about 0.1 eV, so beside a steep edge they take in its tail.", "The rest of the states lies in shells that aren't named, such as most elements' outer s, or in no orbital, as between the atoms. Most metals' empty p shells aren't projected on, so their neighbours' counts and shares take in part of that weight.", "These states are calculated without spin–orbit coupling, which would split Tl 6p."], "values": {"filled_shells": {"Tl 6s": {"electrons_per_atom": 1.5, "centre_eV": -6.22, "lower_mark_eV": -8.4, "upper_mark_eV": -3.3}, "Tl 6p": {"electrons_per_atom": 2.1, "centre_eV": -1.79, "lower_mark_eV": -6.6, "upper_mark_eV": -0.3}}, "states_at_the_fermi_level_per_eV_per_atom": 0.47, "mean_states_per_eV_per_atom_in_ranges_from_the_fermi_level": {"−1.5 to 0 eV": 0.48, "−0.3 to 0 eV": 0.48, "0 to 0.3 eV": 0.35, "0 to 1.5 eV": 0.4}, "shares_at_the_fermi_level_percent": {"Tl 6p": 85, "Tl 6s": 7, "the rest": 7}, "states_at_the_fermi_level_per_eV_per_atom_of_its_element": {"Tl 6s": 0.07, "Tl 6p": 0.81}}, "structure": {"cell": {"a": 9.733, "b": 7.935, "c": 6.097}, "sites": [["Na", "8g", 0.1877, 0.3267, 0.25], ["Tl", "4a", 0, 0, 0], ["Tl", "4c", 0, 0.65, 0.25]], "relaxed_in": "r²SCAN", "starting_structure": "a calculated one from the Materials Project"}, "ground_state": {"method": "r²SCAN", "program": "our DFT code", "energy_above_hull_meV_per_atom": 48, "magnetic_order": "none"}, "notes_on_the_results": {"notes": ["Within 1.5 eV of the Fermi level the density of states, per eV and atom and averaged over about 0.1 eV, is highest (0.56) at −0.50 eV. It stays above half of that from −1.93 to +0.23 eV, which reaches beyond those 1.5 eV. Within 1.5 eV of the Fermi level it is lowest (0.25) at +0.30 eV.", "The remaining notes are on the crystal's structure and ground state.", "The crystal lies 48 meV per atom above another structure of this formula, a measured one (COD 1522845) in space group Fd-3m."]}, "run_times": {"this_property": ["Our DFT code, r²SCAN single point with density of states (8 atoms, 6×6×6 k-mesh, 11×11×11 k-mesh for the density of states): 19 s on 16 vCPUs (AMD EPYC)."]}}